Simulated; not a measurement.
{"formula": "Cu2TiAl", "space_group": "Fm-3m", "property": "surface energy and work function", "of": {"face": "(1 1 1)", "terminations": ["half a plane of Cu, with Ti at 0.86 Å beneath it as cut", "half a plane of Cu, with Al at 0.86 Å beneath it as cut"]}, "method": {"name": "r²SCAN on a slab", "program": "dft", "known_error": "In our r²SCAN tests, work functions were 0.2 eV too low on average and up to 0.7 (37 faces of 16 crystals), and five elements' mean surface energies within 21% of measurement; compounds' are untested."}, "notes": ["The surface stress is rough: in our test on one face of a metal, it went from 0.8 to 1.9 N/m with the mesh and the thickness.", "The cut leaves half of one plane on each side, and a face that ends in a whole plane can have very different values.", "The cut breaks 19.4 Cu–Al (2.59 Å), 19.4 Cu–Cu (2.99 Å), 19.4 Cu–Ti (2.59 Å) and 19.4 Ti–Al (2.99 Å) bonds per nm², for the two new faces together.", "The slab's two sides differ, so its energy and stress are their means, and any pair of numbers is in the order of the terminations.", "The slab is bare and stoichiometric. A learned potential (PET-OMat) chose its cut and starting positions, from which r²SCAN relaxed it, with its middle held. A reconstruction may have been missed, and no other thickness was tried."], "structure": {"cell": {"a": 5.98}, "sites": [["Cu", "8c", 0.25, 0.25, 0.25], ["Ti", "4a", 0, 0, 0], ["Al", "4b", 0.5, 0.5, 0.5]], "relaxed_in": "r²SCAN", "starting_structure": "a measured one from the Crystallography Open Database", "slab": {"atoms": 40, "thickness_A": 17.3, "surface_cell": {"a": 4.23, "b": 7.32, "gamma": 90.0}}}, "values": {"mean_surface_energy_J_per_m2": 2.1, "work_function_eV": [4.06, 3.97], "mean_tensile_surface_stress_averaged_over_directions_N_per_m": 1.8, "outer_atoms_move_out_from_slab_middle_A": [{"Cu": -0.31}, {"Cu": -0.24}]}, "ground_state": {"method": "r²SCAN", "program": "dft", "energy_above_hull_meV_per_atom": 0, "magnetic_order": "none"}, "notes_on_the_results": {"notes": ["Another cut of this face gives 2.08 J/m², as the mean of its two sides."]}, "run_times": {"this_property": ["The learned potential PET-OMat, first guess at the structure, which DFT may not use (4 atoms): 7 s on 4 vCPUs (Intel Xeon).", "The learned potential PET-OMat, screening and relaxations of candidate slabs, 3 runs (at most 112 atoms): from 22 s (1 face) to 50 s (7 faces) on 16 vCPUs, summing to 1.7 min.", "r²SCAN relaxation in a fixed cell (28 atoms, 63 k-points, cell with vacuum, 6 steps): 4 s on one H100 GPU.", "r²SCAN relaxation in a fixed cell, 2 runs (cell with vacuum, 5 steps): 38 s (20 atoms, 81 k-points) and 2.3 min (40 atoms, 45 k-points) on 16 vCPUs.", "r²SCAN relaxation in a fixed cell (20 atoms, 81 k-points, cell with vacuum, 5 steps): 36 s on 4 vCPUs (Intel Xeon 6975P-C).", "r²SCAN single point, 5 runs: from 33 s (4 atoms, 4,030 k-points) to 2.3 min (28 atoms, 130 k-points, cell with vacuum) on 4 vCPUs, summing to 4.8 min.", "r²SCAN single point, 3 runs: from 31 s (20 atoms, 169 k-points, cell with vacuum) to 1.9 min (40 atoms, 104 k-points, cell with vacuum) on 16 vCPUs (AMD EPYC), summing to 2.9 min.", "Together these used 2.4 vCPU-hours and 4 s of an H100.", "These runs were for 4 cuts of its faces together."]}}